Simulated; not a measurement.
{"material": "amorphous SiO₂/largely crystalline HfO₂ with an oxide layer of Th, at 3.6×10¹⁴ cations/cm²", "family": "thinner and thicker dipole layers between amorphous silica and largely crystalline hafnia", "design": {"dopant": "Th", "codopant": null, "share": 50, "cations": 4}, "added_cations_1e14_per_cm2": {"Th": 3.63}, "method": "Learned potentials made this structure. NEP89 quenched the two films, and PET-MAD relaxed them, and then, with every mass set to 25 u, melted the middle of the stack at 5000 K, held it at 3200 K for 4.5 ps, cooled it to 1400 K in 9 ps and then to 100 K, and relaxed it. r²SCAN at 500 eV (PAW, Γ point, dipole correction) then relaxed it for up to 12 steps, towards 0.12 eV/Å. Atoms tagged 0 stayed where the potentials put them, and those tagged 2 moved as one body. The undoped stacks' and crystalline oxides' values were calculated beforehand in the DFT code, with the same PAW files. A threshold shift is the vacuum step of a blank, which is the same stack with a layer of HfO₂, less this stack's. The blank's layer has as many cations as this one. What HSE06 adds to the blank is taken from a blank with eight. No cell was tested for whether bonds still join the silica to the hafnia.", "check_against_measurements": "At this dose the method failed its check. With La, Al and Y, mean shifts from the blank were 0.165 V off, where predicting no shift gives 0.166, though the three came out in the measured order. From the stack with no layer, which wasn't the check's zero, they were 0.05 V off. The measured values were interpolated or scaled from other doses, and the other elements and quantities are unchecked at this one. No measured shift was compared for Th.", "limits": "There is no silicon channel, gate metal or fixed charge, and the layer was put at the interface by hand. The potentials have no explicit long-range electrostatics. PET-MAD's energies favour large dipoles more than r²SCAN's do, so it probably exaggerates differences between layers. The slab's free faces can set its gap. The melt's height is fixed by an assumed volume for each oxide, which the added thickness mostly repeats.", "note": "This is one small glass. Its step scatters from glass to glass by 0.6 to 1.2 V, depending on the layer, so only the mean of many is a prediction. A state's shares are as the DFT code divides it among the atoms, and another division would give other shares.", "zero_of_the_shifts": "The blank only adds HfO₂ to HfO₂, which should shift nothing, yet its vacuum step lies 0.21 ± 0.05 V from that of the stack with no layer, for an unknown cause. So the zero of these shifts is unsure by about that much, and those from the blank were mostly more negative than the measured ones.", "threshold_shift_of_all_cells_V": {"mean": -0.391, "standard_error": 0.071, "cells": 128, "mean_from_the_stack_with_no_layer": -0.178}, "r2SCAN": {"vacuum_step_hafnia_less_silica_eV": -1.025, "slab_gap_eV": 4.16, "highest_filled_state_shares": {"Si": 0.04, "O": 0.94, "Hf": 0.01, "Th": 0.01}, "lowest_empty_state_shares": {"Si": 0.0, "O": 0.38, "Hf": 0.52, "Th": 0.09}, "threshold_shift_V": 0.337, "largest_force_left_eV_per_angstrom": 0.256, "dopants": {"Th": {"effective_coordination_number": 5.68, "oxygen_bond_angstrom": 2.341, "share_of_its_oxygens_on_Si": 0.52, "share_of_its_oxygens_on_Hf": 0.57}}, "Si_O_Si_bridges": 41, "oxygens_on_one_Si": 13, "O_O_bonds": 0}, "structure_from_the_learned_potentials": {"cell_angstrom": [10.5, 10.5, 28.0], "elements": "Si O O O O O O O O O Si O Si O O Si Si Si O O O O Si O O O O O Si O O Si O O O Si Si O O O O O O O O Si O Si O O Si Si Si O Si Si Si Si O O Si O O Si O O O Si O O Si O O O Hf Hf Hf O O Hf Hf O O O O Hf O O O Hf O O Hf O O O Hf O O Hf Hf Hf O Hf O O O O Hf O Hf O O O Hf Hf O O O O Hf O Hf O Hf O O O O Hf O O O O O O O Hf O O O O Hf Hf Th O O O O Th O O Th O Th O", "tags": "101111111000101100001001001001001111110001001000101111111000110011000111211211111111222211121212121221211221222221112122212122121222112111211222111111111111", "positions_angstrom": [[7.607, 5.193, 10.704], [1.604, 3.578, 8.57], [8.981, 1.858, 9.273], [0.459, 3.028, 10.766], [7.278, 5.793, 12.134], [8.115, 9.807, 9.89], [9.24, 1.451, 11.784], [4.223, 5.91, 10.931], [3.974, 8.219, 10.041], [5.848, 6.997, 8.933], [1.526, 3.075, 7.037], [8.261, 9.441, 5.306], [9.405, 2.588, 10.622], [1.726, 1.472, 6.972], [10.385, 6.967, 12.213], [1.089, 6.974, 11.154], [8.939, 3.014, 5.952], [4.393, 4.19, 6.979], [9.164, 0.213, 7.429], [5.529, 4.785, 5.921], [5.354, 10.26, 10.742], [5.599, 0.946, 6.135], [9.341, 0.075, 5.812], [2.409, 7.446, 12.086], [7.541, 5.536, 7.491], [2.897, 3.779, 6.374], [5.026, 1.402, 15.165], [0.413, 10.182, 5.55], [8.28, 0.438, 8.75], [1.476, 6.06, 15.397], [4.138, 5.215, 8.212], [7.196, 8.347, 5.938], [3.015, 3.679, 10.974], [9.537, 9.405, 12.259], [0.234, 10.499, 10.119], [3.85, 0.359, 15.518], [1.373, 9.58, 9.423], [6.242, 4.664, 9.928], [1.435, 9.415, 7.79], [3.192, 10.084, 5.902], [8.231, 4.339, 5.249], [2.758, 0.031, 14.36], [5.116, 2.912, 7.675], [6.744, 0.899, 8.465], [8.206, 6.465, 9.79], [7.1, 5.345, 5.931], [7.702, 2.66, 6.976], [7.386, 6.855, 8.434], [2.71, 10.349, 9.937], [7.171, 6.848, 5.251], [1.61, 3.958, 10.155], [5.073, 5.665, 9.45], [3.825, 4.512, 12.139], [8.577, 3.939, 10.85], [4.235, 9.828, 9.704], [9.72, 8.064, 13.265], [10.287, 0.212, 11.666], [1.708, 10.411, 6.533], [7.702, 8.119, 7.468], [9.097, 1.572, 5.161], [1.426, 0.988, 14.057], [4.918, 7.945, 12.632], [4.488, 10.1, 8.131], [6.295, 1.896, 7.273], [1.06, 8.083, 9.984], [4.441, 9.357, 15.788], [5.653, 8.899, 5.956], [4.717, 10.113, 6.522], [10.487, 3.394, 6.463], [2.876, 5.095, 13.312], [3.929, 7.517, 11.476], [1.287, 5.538, 10.438], [4.715, 5.981, 22.839], [1.386, 6.072, 19.028], [2.301, 4.143, 15.12], [6.154, 9.484, 21.312], [7.02, 1.218, 14.94], [3.877, 3.621, 16.039], [4.772, 6.302, 15.412], [7.643, 0.725, 18.562], [5.296, 5.934, 17.377], [4.03, 7.437, 17.887], [6.266, 2.543, 19.194], [6.518, 5.976, 19.155], [2.273, 5.983, 22.788], [0.903, 2.484, 21.307], [9.966, 9.483, 22.839], [5.039, 0.734, 21.021], [3.091, 0.963, 16.829], [4.9, 2.62, 17.488], [8.83, 9.552, 18.571], [10.288, 7.734, 21.024], [5.169, 9.194, 17.754], [5.04, 7.732, 21.026], [7.388, 3.039, 14.434], [10.289, 4.234, 21.023], [2.255, 7.959, 18.659], [2.273, 2.484, 22.78], [0.245, 8.394, 14.464], [8.819, 4.232, 22.416], [6.156, 2.483, 21.317], [7.714, 4.038, 18.735], [9.966, 5.983, 22.839], [8.008, 7.622, 18.644], [3.983, 4.791, 18.298], [5.039, 4.232, 21.025], [2.315, 0.731, 20.825], [1.112, 4.133, 16.916], [0.904, 5.984, 21.313], [2.273, 9.487, 22.786], [3.567, 4.231, 22.413], [7.524, 2.486, 22.795], [7.567, 4.229, 20.832], [6.593, 7.701, 17.234], [2.162, 4.131, 18.702], [10.178, 5.719, 16.638], [7.567, 0.738, 20.832], [1.08, 2.395, 19.195], [7.566, 7.733, 20.831], [4.714, 9.482, 22.836], [3.567, 0.731, 22.411], [8.729, 2.387, 18.423], [6.153, 5.982, 21.315], [6.406, 4.14, 17.092], [3.568, 7.732, 22.414], [7.524, 9.486, 22.786], [6.467, 9.376, 19.247], [2.317, 4.235, 20.827], [1.044, 9.62, 19.033], [8.818, 7.732, 22.415], [9.967, 2.482, 22.836], [10.288, 0.732, 21.021], [8.173, 7.806, 13.579], [1.794, 2.545, 14.116], [4.714, 2.48, 22.839], [3.6, 9.654, 18.918], [9.008, 5.549, 18.359], [2.345, 0.806, 18.77], [7.524, 5.984, 22.788], [8.186, 0.439, 16.401], [8.835, 5.317, 15.355], [2.316, 7.733, 20.83], [0.904, 9.483, 21.311], [8.82, 0.733, 22.416], [2.884, 7.642, 14.821], [9.534, 7.58, 17.122], [1.079, 0.504, 12.56], [0.32, 0.677, 15.164], [5.829, 0.714, 17.494], [10.173, 9.621, 16.568], [3.557, 2.427, 18.91], [5.208, 4.095, 12.754], [6.851, 5.116, 14.191], [7.047, 0.106, 13.38], [7.022, 9.169, 11.823], [1.817, 8.432, 16.723]]}, "structure_after_r2SCAN": {"cell_angstrom": [10.5, 10.5, 28.0], "elements": "Si O O O O O O O O O Si O Si O O Si Si Si O O O O Si O O O O O Si O O Si O O O Si Si O O O O O O O O Si O Si O O Si Si Si O Si Si Si Si O O Si O O Si O O O Si O O Si O O O Hf Hf Hf O O Hf Hf O O O O Hf O O O Hf O O Hf O O O Hf O O Hf Hf Hf O Hf O O O O Hf O Hf O O O Hf Hf O O O O Hf O Hf O Hf O O O O Hf O O O O O O O Hf O O O O Hf Hf Th O O O O Th O O Th O Th O", "tags": "101111111000101100001001001001001111110001001000101111111000110011000111211211111111222211121212121221211221222221112122212122121222112111211222111111111111", "positions_angstrom": [[7.596, 5.19, 10.606], [1.604, 3.578, 8.57], [8.93, 1.88, 9.305], [0.421, 3.034, 10.768], [7.085, 5.96, 11.882], [8.091, 9.765, 9.838], [9.236, 1.408, 11.791], [4.261, 5.839, 10.858], [3.892, 8.143, 9.935], [5.848, 6.997, 8.933], [1.526, 3.075, 7.037], [8.261, 9.441, 5.306], [9.371, 2.582, 10.668], [1.726, 1.472, 6.972], [10.305, 6.86, 12.136], [1.011, 6.92, 11.081], [8.939, 3.014, 5.952], [4.393, 4.19, 6.979], [9.164, 0.213, 7.429], [5.529, 4.785, 5.921], [5.303, 10.132, 10.726], [5.599, 0.946, 6.135], [9.341, 0.075, 5.812], [2.348, 7.343, 11.98], [7.541, 5.536, 7.491], [2.897, 3.779, 6.374], [5.245, 1.664, 14.884], [0.413, 10.182, 5.55], [8.28, 0.438, 8.75], [1.728, 6.043, 15.166], [4.138, 5.215, 8.212], [7.196, 8.347, 5.938], [3.018, 3.634, 10.924], [9.462, 9.298, 12.119], [0.156, 10.486, 10.028], [4.171, 0.448, 15.035], [1.32, 9.553, 9.408], [6.295, 4.605, 9.771], [1.435, 9.415, 7.79], [3.192, 10.084, 5.902], [8.231, 4.339, 5.249], [3.118, 0.269, 13.844], [5.116, 2.912, 7.675], [6.744, 0.899, 8.465], [8.287, 6.424, 9.71], [7.1, 5.345, 5.931], [7.702, 2.66, 6.976], [7.386, 6.855, 8.434], [2.66, 10.293, 9.952], [7.171, 6.848, 5.251], [1.6, 3.924, 10.149], [5.111, 5.628, 9.406], [3.963, 4.401, 12.026], [8.527, 3.938, 10.973], [4.175, 9.77, 9.679], [9.637, 7.985, 13.155], [10.214, 0.129, 11.588], [1.708, 10.411, 6.533], [7.702, 8.119, 7.468], [9.097, 1.572, 5.161], [1.663, 1.043, 13.745], [4.793, 7.866, 12.546], [4.488, 10.1, 8.131], [6.295, 1.896, 7.273], [0.964, 8.058, 9.944], [4.825, 9.458, 15.225], [5.653, 8.899, 5.956], [4.717, 10.113, 6.522], [10.487, 3.394, 6.463], [3.143, 5.106, 13.228], [3.843, 7.421, 11.356], [1.258, 5.501, 10.368], [4.992, 5.908, 22.369], [1.662, 6.004, 18.509], [2.273, 4.072, 14.861], [6.431, 9.412, 20.842], [7.254, 1.158, 14.74], [3.654, 3.608, 16.126], [5.242, 6.062, 15.024], [7.976, 0.681, 18.144], [5.595, 5.89, 17.072], [4.255, 7.443, 17.065], [6.546, 2.435, 18.712], [6.808, 5.933, 18.734], [2.551, 5.91, 22.317], [1.181, 2.411, 20.837], [10.243, 9.41, 22.368], [5.316, 0.661, 20.551], [3.494, 0.853, 16.463], [5.176, 2.503, 17.042], [9.132, 9.535, 18.28], [10.565, 7.661, 20.554], [5.472, 9.194, 17.227], [5.317, 7.66, 20.555], [7.736, 2.902, 14.14], [10.567, 4.161, 20.553], [2.574, 7.891, 18.174], [2.551, 2.411, 22.31], [0.115, 8.4, 14.33], [9.097, 4.159, 21.946], [6.434, 2.41, 20.847], [7.993, 3.97, 18.29], [10.243, 5.91, 22.368], [8.293, 7.614, 18.249], [4.266, 4.986, 18.128], [5.316, 4.159, 20.554], [2.592, 0.658, 20.355], [1.094, 4.041, 16.56], [1.182, 5.911, 20.842], [2.551, 9.414, 22.315], [3.844, 4.158, 21.943], [7.802, 2.413, 22.324], [7.844, 4.156, 20.362], [6.856, 7.684, 16.835], [2.492, 4.055, 18.155], [10.419, 5.75, 16.321], [7.844, 0.666, 20.362], [1.414, 2.308, 18.706], [7.843, 7.66, 20.361], [4.992, 9.41, 22.366], [3.845, 0.659, 21.94], [9.043, 2.362, 18.054], [6.431, 5.909, 20.844], [6.597, 4.066, 16.649], [3.846, 7.659, 21.944], [7.801, 9.414, 22.315], [6.711, 9.38, 18.772], [2.594, 4.162, 20.356], [1.376, 9.533, 18.614], [9.096, 7.66, 21.944], [10.245, 2.409, 22.366], [10.565, 0.66, 20.55], [8.111, 7.668, 13.469], [1.89, 2.63, 13.583], [4.992, 2.408, 22.369], [3.939, 9.522, 18.466], [9.231, 5.515, 18.012], [2.67, 0.742, 18.342], [7.802, 5.911, 22.317], [8.587, 0.412, 16.068], [9.094, 5.314, 15.031], [2.594, 7.66, 20.36], [1.181, 9.41, 20.841], [9.097, 0.66, 21.945], [3.406, 7.455, 14.634], [9.837, 7.582, 16.897], [1.039, 0.328, 12.449], [0.852, 0.801, 15.099], [6.245, 0.66, 16.9], [10.517, 9.628, 16.279], [3.905, 2.36, 18.529], [5.362, 3.919, 12.526], [7.095, 4.99, 13.93], [7.063, -0.049, 13.272], [6.98, 9.001, 11.724], [2.098, 8.462, 16.292]]}, "run_times": ["melt and quench of 2 cells with the learned potential PET-MAD, 64 runs (156 atoms): 2,173 to 4,870 s each on 4 vCPUs (AMD EPYC, Intel Xeon).", "r²SCAN relaxation, 128 runs (156 atoms): 116 to 802 s each on 16 vCPUs (AMD EPYC, Intel Xeon).", "HSE06 single point, 4 runs (156 atoms): 356 to 681 s each on 16 vCPUs (AMD EPYC, Intel Xeon)."]}